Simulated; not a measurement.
{"formula": "RbCa2Cl5", "space_group": "Immm", "property": "effective masses", "method": {"name": "r²SCAN+rVV10 without spin–orbit coupling or phonons, as the bare bands' conductivity masses, averaged over each edge's carriers at 300 K", "program": "The DFT code and BoltzTraP2 26.3.1", "known_error": "We have no test on bands as narrow as its holes', whose masses depend strongly on the functional, and whose real carriers often hop as small polarons, while in our tests the electrons' masses of 12 semiconductors were 8% off HSE06's."}, "notes": ["A carrier's mass is the harmonic mean over directions.", "The distance to the next band is the least at one k-point, among the states within 0.1 eV of the edge.", "Coordinates of k are in the reciprocal axes of the conventional cell.", "The remaining notes are on the crystal's structure and ground state.", "The gap of a halide in r²SCAN+rVV10 is typically 25 to 35% too narrow, by our tests."], "caution": "Some of these results are doubtful; see the notes after them.", "values": {"electron_mass_mₑ": 0.96, "electron_masses_by_direction_mₑ": {"along a": 0.73, "along b": 1.0, "along c": 1.3}, "electron_density_of_states_mass_mₑ": 0.95, "effective_density_of_conduction_states_at_300_K_per_cm3": 2.3e+19, "conduction_bottom_at": "zone-boundary point k = (0, 0, 1)", "distance_to_the_next_conduction_band_eV": 0.46, "hole_mass_mₑ": 8.6, "hole_masses_by_direction_mₑ": {"along a": 4.7, "along c": 14, "along b": 17}, "hole_density_of_states_mass_mₑ": 10, "effective_density_of_valence_states_at_300_K_per_cm3": 7.9e+20, "valence_top_at": "Γ", "distance_to_the_next_valence_band_eV": 0.13}, "structure": {"cell": {"a": 4.18, "b": 6.97, "c": 14.549}, "sites": [["Rb", "2a", 0, 0, 0], ["Ca", "4j", 0.5, 0, 0.3156], ["Cl", "2d", 0.5, 0, 0.5], ["Cl", "8l", 0, 0.2612, 0.3436]], "relaxed_in": "r²SCAN+rVV10", "starting_structure": "a calculated one from the Alexandria database"}, "ground_state": {"method": "r²SCAN+rVV10", "program": "dft", "energy_above_hull_meV_per_atom": 20, "magnetic_order": "none"}, "notes_on_the_results": {"notes": ["HSE06 puts the conduction bottom at Γ, so the electrons' masses may differ from these."]}, "run_times": {"this_property": ["r²SCAN+rVV10 single point with band energies, 2 runs (8 atoms, 48 k-points): 12 s (bands at 1 k-point) and 13 s (bands at 51 k-points) on 4 vCPUs (Intel Xeon).", "r²SCAN+rVV10 single point with band energies, 4 runs (8 atoms, 48 k-points): from 6 s (bands at 127 k-points) to 14 s (bands at 320 k-points) on 16 vCPUs (Intel Xeon), summing to 36 s.", "BoltzTraP2, band interpolation and Boltzmann transport (8 atoms, 6 bands, 415 irreducible k-points): 5 s on 4 vCPUs (AMD EPYC).", "Together these used 12 vCPU-minutes."]}}